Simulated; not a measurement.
{"formula": "ScPO4", "space_group": "I4_1/amd", "property": "the electronic and static permittivities, Born charges and optical vibrations at Γ", "method": {"name": "the dielectric response, starting from the crystal as relaxed in PBE0", "program": "our DFT code", "run_in": "PBE0", "as_run": ["Our DFT code calculated the response to a field and the vibrations at Γ by perturbation theory in PBE0, for the relaxed crystal. The force constants come from a coarser k-mesh than usual, and are corrected by the change that r²SCAN shows between the two."], "by_quantity": ["birefringence: PBE0, of the electrons alone, at long wavelengths; in size", "refractive index: PBE0, of the electrons alone, at long wavelengths"], "in_general": "Perturbation theory gives the electronic permittivity and, except in most magnets, the Born charges. Where it can't take the ground state's functional, another stands in. Harmonic vibrations give the ions' part. Against measurements, r²SCAN's electronic permittivity was typically 5% off (HSE06's 2%), at worst 31% high or 66% low, and the top frequency 3%. Across 120 crystals, r²SCAN's static permittivity was typically 4% off below 20, and 21% above. Our DFT code gives the electrons' response and force constants. A repeat uses VASP. Our own scripts take slopes where runs give only forces or Berry phases, impose symmetry and sum rules, find the modes, and apply Gonze and Lee's formulas."}, "notes": ["Our DFT code calculated the response to a field and the vibrations at Γ by perturbation theory in PBE0, for the relaxed crystal. The force constants come from a coarser k-mesh than usual, and are corrected by the change that r²SCAN shows between the two."], "structure": {"origin_choice": 2, "cell": {"a": 6.598, "c": 5.778}, "sites": [["Sc", "4a", 0, 0.75, 0.125], ["P", "4b", 0, 0.25, 0.375], ["O", "16h", 0, 0.0705, 0.2063]], "relaxed_in": "PBE0", "starting_structure": "a measured one from the Crystallography Open Database"}, "values": {"electronic_permittivity": 3.31, "static_permittivity": 10.8, "refractive_index": 1.82, "birefringence": 0.118, "lowest_optical_vibration_at_Γ_in_cm⁻¹": 133, "highest_vibration_at_Γ_without_the_longitudinal_shift_in_cm⁻¹": 1098, "highest_vibration_at_Γ_with_the_longitudinal_shift_in_cm⁻¹": 1224}, "notes_on_the_results": {"notes": ["Electronic permittivity ε∞, with the ions held: 3.17 in the plane of a and b and 3.60 along c, with a mean of 3.31. Well below the gap and above the vibrations, the mean gives a refractive index of 1.820, and the birefringence is 0.118, with the higher index for a field along c.", "Born charges in e, as means over directions: Sc +3.96, P +3.84 (principal values +3.46, +3.46 and +4.60), O −1.95 (principal values −2.92, −1.86 and −1.06).", "Static permittivity, with the ions free and the cell held: 9.99 in the plane of a and b and 12.5 along c, with a mean of 10.8. Of the 7.50 that the ions add to the mean, 3.69 comes from the vibration at 267 cm⁻¹ (kinetic energy 67% Sc and 26% O) and 2.63 from that at 322 cm⁻¹ (60% Sc and 39% O). The polar vibrations' mean frequency, weighted by what each adds and taken over inverse squares, is 307 cm⁻¹.", "Optical vibrations at Γ, without the longitudinal shift, run from 133 to 1098 cm⁻¹, and number 33. The lowest one's kinetic energy is 100% O, and the highest one's 62% O and 38% P. With the field that a long polar wave brings, the highest frequency in any direction is 1224 cm⁻¹, and that vibration's kinetic energy is 53% O and 47% P."]}, "run_times": {"this_calculation": ["Our DFT code, PBE0 DFPT Γ-point phonons with their ground state (12 atoms, 4×4×4 k-mesh): 9.1 min on 16 vCPUs (Intel Xeon).", "Our DFT code, r²SCAN DFPT Γ-point phonons with their ground state, 2 runs (12 atoms): 11 s (72 k-points) and 36 s (4×4×4 k-mesh) on 16 vCPUs (Intel Xeon).", "Our DFT code, PBE0 single point (12 atoms, 3×3×3 k-mesh): 20 s on 16 vCPUs (Intel Xeon).", "Our DFT code, PBE0 DFPT permittivity and Born charges with their ground state (12 atoms, 3×3×3 k-mesh): 95 s on 16 vCPUs (Intel Xeon).", "Together these used 3.1 vCPU-hours."]}}